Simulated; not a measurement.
{"formula": "Sr2(OH)2IBr", "space_group": "Cm", "property": "relaxed structure and formation energy", "method": {"name": "r²SCAN", "program": "dft", "known_error": "On oxides and halides in our tests, it missed measured formation enthalpies by 0.07 eV per atom and volumes by 1% on average. Its competing phases and elements may have used any of our builds. Put on one zero, their energies agreed within 0.13 meV per atom in nine of ten, but about one magnetic run in fifty ended in another state."}, "notes": ["A learned potential took the relaxation's first steps, and DFT finished it. No distortion of lower symmetry was looked for, except any that an order of spins or orbitals brings, so the crystal may be unstable against one.", "The values with spin–orbit coupling rest on a further run, with no atom moved. All the others leave it out.", "The hull is built from a list of measured and predicted phases of these elements, in the same method. Most of those were relaxed by a learned potential and then loosely by DFT, which in a few left the potential's cell as it was.", "The formation energy leaves out zero-point energy, which matters with so much hydrogen.", "A label such as Sr1 counts that element's sites, in the structure's order.", "Our list of phases has no other structure of this formula, so none was compared.", "The gap in r²SCAN is typically 20 to 30% too narrow, by our tests.", "With spin–orbit coupling a gap in r²SCAN is usually too narrow, so it needn't be nearer the real one than the gap without."], "structure": {"cell": {"a": 11.812, "b": 4.355, "c": 7.389, "beta": 107.99}, "sites": [["Sr", "2a", 0, 0, 0], ["Sr", "2a", 0.4073, 0, 0.5523], ["O", "2a", 0.5444, 0, 0.8788], ["O", "2a", 0.8588, 0, 0.6688], ["H", "2a", 0.6285, 0, 0.8941], ["H", "2a", 0.7747, 0, 0.654], ["I", "2a", 0.2994, 0, 0.0768], ["Br", "2a", 0.0927, 0, 0.4574]], "relaxed_in": "r²SCAN", "before_relaxation": {"source": "a calculated one from the Open Quantum Materials Database", "space_group": "Cm", "cell": {"a": 11.724, "b": 4.319, "c": 7.418, "beta": 107.65}, "sites": [["Sr", "2a", 0, 0, 0], ["Sr", "2a", 0.4014, 0, 0.5539], ["O", "2a", 0.546, 0, 0.8735], ["O", "2a", 0.8511, 0, 0.6743], ["H", "2a", 0.6312, 0, 0.8847], ["H", "2a", 0.7654, 0, 0.6594], ["I", "2a", 0.3001, 0, 0.0836], ["Br", "2a", 0.0893, 0, 0.4533]]}}, "values": {"formation_energy_eV_per_atom": -2.112, "energy_above_hull_meV_per_atom": 10, "cohesive_energy_eV_per_atom": 4.18, "band_gap_eV": 4.62, "gap_is_direct": true, "least_direct_gap_eV": 4.62, "density_g_per_cm3": 3.82, "volume_Å3_per_atom": 22.59, "magnetic_order": "none", "formation_energy_with_spin_orbit_eV_per_atom": -2.107, "band_gap_with_spin_orbit_eV": 4.47, "least_direct_gap_with_spin_orbit_eV": 4.47, "dimensions_of_bonding": 3, "is_polar": true, "nearest_neighbours_Å": {"O–H": 0.96, "Sr–O": 2.45, "H–I": 2.99, "H–Br": 3.09}, "neighbours": {"Sr1": "3 O (2 at 2.47 and 1 at 2.50 Å), 1 Br at 3.22 Å and 3 I (2 at 3.39 and 1 at 3.40 Å)", "Sr2": "3 O (1 at 2.45 and 2 at 2.47 Å), 3 Br (2 at 3.31 and 1 at 3.56 Å) and 1 I at 3.35 Å", "O1 and O2": "1 H at 0.96 Å and 3 Sr at 2.45 to 2.50 Å", "H1": "1 O at 0.96 Å, facing 2 I at 2.99 Å (O–H···I 125°)", "H2": "1 O at 0.96 Å, facing 2 Br at 3.09 Å (O–H···Br 127°, beyond van der Waals contact)", "I": "2 H at 2.99 Å (bonded to other atoms) and 4 Sr (1 at 3.35, 2 at 3.39 and 1 at 3.40 Å)", "Br": "2 H at 3.09 Å (bonded to other atoms) and 4 Sr (1 at 3.22, 2 at 3.31 and 1 at 3.56 Å)"}, "shortest_distances_of_other_pairs_Å": {"Sr–Sr": 3.83}, "lowest_mixture_of_other_formulas": [{"formula": "Sr(OH)Br", "space_group": "C2/m", "share_of_atoms": 0.5, "formation_energy_eV_per_atom": -2.203, "structure_is_from": "the Materials Project"}, {"formula": "Sr(OH)I", "space_group": "Pnma", "share_of_atoms": 0.5, "formation_energy_eV_per_atom": -2.04, "structure_is_from": "the Materials Project"}], "energy_above_that_mixture_meV_per_atom": 10}, "notes_on_the_results": {"notes": ["Through its 3 O, 3 I and 1 Br, Sr1 shares edges with 7 Sr, and corners with 4 Sr. Through its 3 O, 1 I and 3 Br, Sr2 shares edges with 7 Sr, and corners with 4 Sr.", "The formation energy is relative to fcc Sr (ferromagnetic in r²SCAN, unlike the real metal; the moments lower that metal by about 8 meV per Sr atom), O₂ molecules, H₂ molecules, solid I₂ and solid Br₂.", "No moments survive from a start with parallel spins.", "The band gap is direct, at Γ."]}, "run_times": {"relaxation_and_ground_state": ["The learned potential PET-MAD, first guess at the structure, which DFT may not use (8 atoms): 14 s on 4 vCPUs (Intel Xeon).", "r²SCAN single point, 3 runs (8 atoms): from 5 s (36 k-points) to 51 s (240 k-points) on 4 vCPUs (Intel Xeon), summing to 67 s.", "r²SCAN relaxation (8 atoms, 60 k-points, 5 steps): 11 s on 4 vCPUs (Intel Xeon).", "r²SCAN single point with band energies, 2 runs (8 atoms, 60 k-points): 23 s (bands at 15 k-points) and 48 s (bands at 86 k-points) on 4 vCPUs (Intel Xeon).", "r²SCAN+SOC single point with band energies (8 atoms, 36 k-points, bands at 10 k-points): 13 s on 4 vCPUs (Intel Xeon).", "r²SCAN+SOC single point with band energies (8 atoms, 36 k-points, with a search for the band edges over many further k-points): 7 s on 16 vCPUs (Intel Xeon).", "Together these used 14 vCPU-minutes."]}}